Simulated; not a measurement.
{"formula": "Zr5Fe4Zn", "space_group": "P4/mmm", "property": "plasma frequency and Fermi velocity", "method": {"name": "r²SCAN", "program": "The DFT code and BoltzTraP2 26.3.1", "known_error": "In our tests on 28 metals, its plasma frequencies missed the measured ones by 13% in the median and were mostly too high, most of all in the magnets Fe and FeSn, at 1.7 and 2.6 times the measured."}, "notes": ["BoltzTraP2 interpolated the bands from 304 irreducible k-points. The sums over the Fermi surface are at 300 K, without spin–orbit coupling. The plasma frequency is Drude's, unscreened. All electrons are taken to have one mean free path λ, which isn't calculated. Correlations that make electrons heavier are left out.", "These are the figures of the magnetic order that is given, and can change much with that order.", "The remaining notes are on the crystal's structure and ground state.", "r²SCAN puts the magnetic metals Cr, Fe and Co too low in energy beside many of their compounds, so one that has been made can seem unstable, most of all where that element is among its competing phases.", "r²SCAN can give a metal moments that are too large, or that the real one lacks, and can choose the wrong order."], "structure": {"cell": {"a": 3.229, "c": 16.031}, "sites": [["Zr", "1a", 0, 0, 0], ["Zr", "2g", 0, 0, 0.1953], ["Zr", "2g", 0, 0, 0.3901], ["Fe", "2h", 0.5, 0.5, 0.0981], ["Fe", "2h", 0.5, 0.5, 0.296], ["Zn", "1d", 0.5, 0.5, 0.5]], "relaxed_in": "r²SCAN", "starting_structure": "a calculated one from the Alexandria database"}, "values": {"plasma_frequency_eV": 2.97, "rms_fermi_velocity_1e5_m_per_s": 3.17, "resistivity_times_mean_free_path_1e-16_ohm_m2": 19.0, "lowest_plasma_frequency_eV": 1.87, "highest_plasma_frequency_eV": 3.39, "resistivity_times_mean_free_path_along_best_axis_1e-16_ohm_m2": 14.7, "resistivity_times_mean_free_path_along_worst_axis_1e-16_ohm_m2": 45.0}, "ground_state": {"method": "r²SCAN", "program": "dft", "energy_above_hull_meV_per_atom": 95, "magnetic_order": "antiferromagnetic"}, "notes_on_the_results": {"notes": ["The plasma frequency is 3.39 eV in the ab plane and 1.87 along c, with a root mean square of 2.97. On their own k-mesh, these sums have 0.56 states per eV and atom at the Fermi level.", "The resistivity times λ is 14.7 × 10⁻¹⁶ Ω m² in the ab plane and 45.0 along c, with a harmonic mean of 19.0."]}, "run_times": {"this_property": ["r²SCAN single point with band energies, 5 runs (10 atoms, 484 k-points, spin-polarised): from 29 s (bands at 56 k-points) to 65 s (bands at 320 k-points) on 16 vCPUs (AMD EPYC), summing to 3.7 min.", "BoltzTraP2, band interpolation and Boltzmann transport, 3 runs (10 atoms, 20 bands): from 4 s (56 irreducible k-points) to 6 s (304 irreducible k-points) on 4 vCPUs (AMD EPYC), summing to 14 s.", "Together these used 60 vCPU-minutes."]}}